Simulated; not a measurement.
{"material": "amorphous SiO₂/largely crystalline HfO₂ with an oxide layer of 50% Al and 50% P", "family": "dipole layers between amorphous silica and largely crystalline hafnia", "design": {"dopant": "P", "codopant": "Al", "share": 50}, "added_cations_1e14_per_cm2": {"Al": 3.63, "P": 3.63}, "method": "Learned potentials made this structure. NEP89 quenched the two films, and PET-MAD relaxed them, and then, with every mass set to 25 u, melted the middle of the stack at 5000 K, held it at 3200 K for 4.5 ps, cooled it to 1400 K in 9 ps and then to 100 K, and relaxed it. r²SCAN at 500 eV (PAW, Γ point, dipole correction) then relaxed it for up to 12 steps, towards 0.12 eV/Å. Atoms tagged 0 stayed where the potentials put them, and those tagged 2 moved as one body. The undoped stacks' and crystalline oxides' values were calculated beforehand in the DFT code, with the same PAW files. A threshold shift is the vacuum step of a blank, which is the same stack with a layer of HfO₂, less this stack's. In trials with P alone, no chain of bonds joined the silica to the hafnia in 3 of 16 cells. The shift of such a cell is that of two separate faces with the oxide between them, and not of a bonded gate stack.", "check_against_measurements": "This method missed its check: for six elements, differences between mean shifts were 0.32 V off, where 0.25 was allowed and predicting no change gives 0.44. That supports a large change's direction, and not its size. The other quantities are unchecked. Measured with Al alone, in other stacks: +40 mV for each 10¹⁴/cm² (Suarez-Segovia et al., IEEE Electron Device Letters), and +0.12 V for 0.56 nm of its oxide (Zheng et al., IEEE Transactions on Electron Devices, 2022). No measured shift was compared for P.", "limits": "There is no silicon channel, gate metal or fixed charge, and the layer was put at the interface by hand. The potentials have no explicit long-range electrostatics. PET-MAD's energies favour large dipoles more than r²SCAN's do, so it probably exaggerates differences between layers. The slab's free faces can set its gap. The melt's height is fixed by an assumed volume for each oxide, which the added thickness mostly repeats.", "note": "This is one small glass. Its step scatters from glass to glass by 0.6 to 1.2 V, depending on the layer, so only the mean of many is a prediction. A state's shares are as the DFT code divides it among the atoms, and another division would give other shares.", "zero_of_the_shifts": "The blank only adds HfO₂ to HfO₂, which should shift nothing, yet its vacuum step lies 0.26 ± 0.05 V from that of the stack with no layer, for an unknown cause. So the zero of these shifts is unsure by about that much, and those from the blank were mostly more negative than the measured ones. This layer's mean shift is negative from the blank and positive from the stack with no layer, so the calculation doesn't show which way it moves a threshold.", "threshold_shift_of_all_cells_V": {"mean": -0.025, "standard_error": 0.11, "cells": 124, "mean_from_the_stack_with_no_layer": 0.246}, "r2SCAN": {"vacuum_step_hafnia_less_silica_eV": -1.276, "slab_gap_eV": 4.192, "highest_filled_state_shares": {"O": 0.95, "Si": 0.0, "Hf": 0.05, "P": 0.0, "Al": 0.0}, "lowest_empty_state_shares": {"O": 0.39, "Si": 0.0, "Hf": 0.61, "P": 0.0, "Al": 0.0}, "threshold_shift_V": 0.729, "largest_force_left_eV_per_angstrom": 0.099, "dopants": {"Al": {"effective_coordination_number": 3.98, "oxygen_bond_angstrom": 1.784, "share_of_its_oxygens_on_Si": 0.33, "share_of_its_oxygens_on_Hf": 0.47}, "P": {"effective_coordination_number": 3.9, "oxygen_bond_angstrom": 1.536, "share_of_its_oxygens_on_Si": 0.07, "share_of_its_oxygens_on_Hf": 0.43}}, "Si_O_Si_bridges": 44, "oxygens_on_one_Si": 8, "O_O_bonds": 0}, "structure_from_the_learned_potentials": {"cell_angstrom": [10.5, 10.5, 29.0], "elements": "O O Si Si O O O O O Si O O O Si Si Si O O Si O Si O O Si O Si O Si O O O O O O O Si Si O Si O Si Si Si O O O Si Si O Si O O O O Si O O Si O O O O O O Si O O O O O Si O Hf O O O O Hf Hf Hf O O O O O Hf O Hf O Hf O O O O Hf Hf O O Hf O O O Hf Hf Hf O O O O Hf O O Hf O O Hf Hf O O O O O O O O Hf O Hf O O O O Hf O O O Hf Hf O Hf O O Hf O O O O P O O O O Al O P O Al O O Al O O Al P O O O P", "tags": "010111000101001111101011001110110110000000100001010000011011101101010011221212221111212121112222121211121222112221121122122111121112122122211212111111111111111111111111", "positions_angstrom": [[4.548, 9.423, 6.042], [9.832, 3.478, 9.124], [1.286, 8.733, 8.651], [0.595, 2.52, 9.535], [3.998, 1.126, 13.535], [3.669, 0.983, 10.675], [8.358, 1.677, 8.213], [8.595, 7.397, 7.506], [8.01, 4.345, 7.318], [4.601, 6.432, 10.011], [7.079, 8.586, 5.553], [0.369, 1.422, 10.719], [4.397, 6.359, 8.429], [4.321, 5.8, 6.933], [5.728, 8.598, 11.622], [3.563, 0.329, 12.181], [8.995, 9.335, 9.259], [7.588, 5.176, 12.736], [7.8, 4.402, 14.114], [0.946, 1.65, 8.195], [9.377, 7.735, 8.888], [2.76, 8.645, 7.964], [5.919, 1.426, 9.448], [1.841, 4.425, 13.852], [8.089, 6.135, 5.326], [7.242, 4.876, 5.973], [7.177, 9.324, 11.324], [4.382, 1.983, 9.587], [3.61, 9.392, 15.462], [6.336, 0.711, 5.071], [4.949, 7.99, 10.329], [3.208, 5.823, 10.593], [6.229, 2.314, 7.11], [2.115, 9.006, 18.354], [2.475, 4.154, 12.393], [0.662, 1.818, 6.584], [0.393, 9.435, 5.977], [3.767, 2.085, 8.044], [6.037, 2.273, 5.512], [2.039, 2.406, 6.008], [8.977, 3.139, 7.782], [6.831, 1.205, 8.11], [0.752, 10.415, 11.205], [0.237, 0.528, 5.678], [6.647, 10.227, 7.49], [4.456, 2.57, 5.372], [3.451, 2.866, 6.627], [8.671, 8.952, 10.817], [1.895, 8.942, 5.535], [2.905, 4.244, 10.851], [9.952, 2.892, 6.499], [6.951, 3.549, 5.001], [3.434, 4.455, 6.909], [9.718, 8.455, 5.383], [8.378, 7.651, 5.918], [4.234, 3.422, 10.334], [1.725, 3.587, 9.957], [3.227, 8.516, 6.39], [9.868, 9.654, 11.71], [9.149, 4.808, 14.99], [1.961, 10.446, 12.312], [3.613, 6.975, 6.062], [5.07, 5.024, 13.303], [5.814, 5.615, 10.752], [6.135, 9.835, 5.992], [8.833, 7.32, 10.418], [0.512, 7.299, 8.828], [2.099, 7.552, 16.217], [0.296, 9.447, 7.59], [5.799, 5.492, 6.367], [6.098, 5.781, 12.349], [1.406, 9.542, 10.013], [1.438, 0.108, 22.47], [5.273, 8.863, 21.99], [6.803, 5.798, 18.137], [0.07, 0.112, 23.942], [7.208, 7.117, 20.45], [9.275, 1.858, 23.57], [1.437, 7.109, 22.468], [9.275, 8.857, 23.572], [1.813, 7.197, 20.326], [6.769, 1.244, 14.997], [4.314, 0.204, 19.765], [6.092, 9.747, 16.307], [5.318, 7.112, 23.948], [0.693, 7.353, 18.468], [8.13, 0.108, 23.998], [2.866, 5.329, 20.003], [2.55, 1.858, 22.186], [8.041, 5.315, 19.792], [9.219, 3.685, 20.239], [1.521, 3.766, 20.399], [0.071, 7.111, 23.943], [8.13, 3.609, 23.997], [4.022, 8.857, 23.573], [6.687, 7.109, 22.474], [4.281, 6.623, 19.48], [0.023, 5.364, 21.985], [0.91, 0.279, 18.492], [7.798, 1.859, 22.186], [8.604, 9.725, 16.416], [7.767, 0.036, 20.464], [2.983, 3.475, 17.056], [1.438, 3.609, 22.469], [3.186, 9.11, 20.028], [8.129, 7.108, 23.999], [5.318, 0.11, 23.947], [7.799, 5.36, 22.185], [7.31, 8.799, 18.293], [4.768, 0.567, 15.279], [7.801, 8.858, 22.186], [5.319, 3.61, 23.949], [4.022, 5.358, 23.575], [0.884, 3.69, 16.769], [1.63, 5.423, 18.43], [4.023, 1.857, 23.575], [4.993, 2.101, 19.775], [1.68, 10.434, 20.362], [0.023, 8.863, 21.986], [5.272, 5.363, 21.991], [0.377, 0.111, 16.313], [0.07, 3.61, 23.941], [2.877, 3.609, 23.997], [10.083, 9.156, 18.842], [9.136, 0.438, 14.362], [8.135, 1.938, 19.91], [4.02, 1.899, 16.46], [6.687, 0.108, 22.475], [6.556, 1.728, 18.708], [6.669, 3.548, 20.389], [4.134, 6.974, 14.875], [2.878, 0.108, 23.997], [8.234, 5.793, 16.634], [0.023, 1.863, 21.984], [2.551, 8.859, 22.182], [9.836, 1.602, 18.827], [9.274, 5.358, 23.571], [6.686, 3.609, 22.474], [5.271, 1.864, 21.991], [0.286, 3.506, 18.83], [10.122, 6.818, 16.675], [2.877, 7.108, 23.996], [8.454, 8.67, 19.994], [2.55, 5.359, 22.184], [8.106, 2.792, 13.69], [1.856, 2.05, 18.276], [0.738, 3.268, 14.077], [7.248, 8.941, 16.787], [7.379, 7.595, 16.087], [9.07, 4.599, 17.98], [3.055, 4.23, 14.981], [6.745, 4.809, 15.305], [4.621, 5.233, 14.995], [4.668, 9.619, 12.271], [9.831, 9.946, 15.466], [10.301, 8.7, 14.742], [0.668, 7.12, 15.248], [3.905, 3.658, 19.048], [4.452, 7.764, 17.196], [10.283, 3.463, 15.478], [6.099, 7.391, 12.636], [1.17, 5.902, 14.124], [5.079, 6.258, 17.97], [8.178, 1.677, 14.79], [9.518, 6.776, 19.494], [8.963, 2.3, 15.937], [4.435, 5.034, 16.831], [3.597, 7.928, 15.935]]}, "structure_after_r2SCAN": {"cell_angstrom": [10.5, 10.5, 29.0], "elements": "O O Si Si O O O O O Si O O O Si Si Si O O Si O Si O O Si O Si O Si O O O O O O O Si Si O Si O Si Si Si O O O Si Si O Si O O O O Si O O Si O O O O O O Si O O O O O Si O Hf O O O O Hf Hf Hf O O O O O Hf O Hf O Hf O O O O Hf Hf O O Hf O O O Hf Hf Hf O O O O Hf O O Hf O O Hf Hf O O O O O O O O Hf O Hf O O O O Hf O O O Hf Hf O Hf O O Hf O O O O P O O O O Al O P O Al O O Al O O Al P O O O P", "tags": "010111000101001111101011001110110110000000100001010000011011101101010011221212221111212121112222121211121222112221121122122111121112122122211212111111111111111111111111", "positions_angstrom": [[4.548, 9.423, 6.042], [9.822, 3.479, 9.126], [1.286, 8.733, 8.651], [0.592, 2.529, 9.52], [3.95, 1.147, 13.489], [3.662, 0.973, 10.652], [8.358, 1.677, 8.213], [8.595, 7.397, 7.506], [8.01, 4.345, 7.318], [4.581, 6.448, 9.997], [7.079, 8.586, 5.553], [0.379, 1.444, 10.717], [4.397, 6.359, 8.429], [4.321, 5.8, 6.933], [5.706, 8.582, 11.626], [3.542, 0.321, 12.152], [8.97, 9.333, 9.247], [7.543, 5.117, 12.62], [7.712, 4.28, 13.963], [0.946, 1.65, 8.195], [9.374, 7.736, 8.887], [2.76, 8.645, 7.964], [5.922, 1.426, 9.447], [1.726, 4.309, 13.721], [8.089, 6.135, 5.326], [7.242, 4.876, 5.973], [7.161, 9.293, 11.33], [4.385, 1.977, 9.576], [3.526, 9.297, 15.26], [6.336, 0.711, 5.071], [4.91, 8.003, 10.33], [3.199, 5.826, 10.585], [6.229, 2.314, 7.11], [1.954, 8.817, 18.174], [2.418, 4.079, 12.293], [0.662, 1.818, 6.584], [0.393, 9.435, 5.977], [3.767, 2.085, 8.044], [6.037, 2.273, 5.512], [2.039, 2.406, 6.008], [8.977, 3.139, 7.782], [6.831, 1.205, 8.11], [0.737, 10.426, 11.191], [0.237, 0.528, 5.678], [6.647, 10.227, 7.49], [4.456, 2.57, 5.372], [3.451, 2.866, 6.627], [8.656, 8.948, 10.806], [1.895, 8.942, 5.535], [2.899, 4.238, 10.784], [9.952, 2.892, 6.499], [6.951, 3.549, 5.001], [3.434, 4.455, 6.909], [9.718, 8.455, 5.383], [8.378, 7.651, 5.918], [4.24, 3.423, 10.308], [1.739, 3.601, 9.858], [3.227, 8.516, 6.39], [9.849, 9.67, 11.679], [9.056, 4.685, 14.832], [1.947, 10.426, 12.292], [3.613, 6.975, 6.062], [5.014, 4.933, 13.163], [5.818, 5.625, 10.667], [6.135, 9.835, 5.992], [8.836, 7.321, 10.417], [0.512, 7.299, 8.828], [1.985, 7.481, 15.971], [0.296, 9.447, 7.59], [5.799, 5.492, 6.367], [6.061, 5.738, 12.27], [1.391, 9.556, 9.999], [1.154, -0.082, 22.258], [4.988, 8.672, 21.779], [6.642, 5.679, 17.952], [-0.215, -0.078, 23.731], [7.006, 6.937, 20.257], [8.991, 1.668, 23.359], [1.153, 6.918, 22.257], [8.991, 8.667, 23.361], [1.589, 7.011, 20.15], [6.665, 1.161, 14.877], [4.111, 0.012, 19.576], [5.987, 9.626, 16.156], [5.034, 6.921, 23.737], [0.518, 7.186, 18.303], [7.845, -0.082, 23.787], [2.695, 5.168, 19.824], [2.266, 1.668, 21.975], [7.852, 5.143, 19.606], [9.02, 3.495, 20.033], [1.312, 3.622, 20.19], [-0.214, 6.921, 23.732], [7.845, 3.419, 23.786], [3.738, 8.667, 23.362], [6.402, 6.918, 22.264], [4.069, 6.538, 19.299], [-0.262, 5.174, 21.774], [0.752, 0.101, 18.309], [7.514, 1.669, 21.975], [8.484, 9.606, 16.246], [7.627, -0.152, 20.287], [2.837, 3.372, 16.905], [1.153, 3.418, 22.258], [3.008, 8.902, 19.855], [7.845, 6.918, 23.788], [5.034, -0.08, 23.736], [7.514, 5.169, 21.974], [7.192, 8.621, 18.108], [4.684, 0.481, 15.202], [7.516, 8.668, 21.975], [5.034, 3.42, 23.738], [3.738, 5.168, 23.364], [0.75, 3.552, 16.604], [1.53, 5.282, 18.215], [3.738, 1.667, 23.364], [4.794, 1.908, 19.528], [1.48, 10.248, 20.173], [-0.261, 8.673, 21.775], [4.988, 5.173, 21.78], [0.26, -0.029, 16.118], [-0.215, 3.42, 23.73], [2.593, 3.419, 23.786], [9.922, 8.981, 18.674], [9.004, 0.324, 14.195], [7.954, 1.744, 19.723], [3.938, 1.791, 16.409], [6.403, -0.083, 22.264], [6.38, 1.501, 18.521], [6.446, 3.354, 20.177], [4.036, 6.864, 14.676], [2.593, -0.082, 23.786], [8.096, 5.658, 16.469], [-0.262, 1.673, 21.773], [2.267, 8.669, 21.971], [9.667, 1.407, 18.647], [8.99, 5.168, 23.36], [6.402, 3.419, 22.264], [4.987, 1.674, 21.78], [0.099, 3.304, 18.634], [9.998, 6.685, 16.495], [2.592, 6.918, 23.785], [8.3, 8.482, 19.836], [2.266, 5.169, 21.973], [8.003, 2.673, 13.523], [1.691, 1.879, 18.102], [0.64, 3.13, 13.91], [7.14, 8.801, 16.61], [7.272, 7.472, 15.881], [8.908, 4.446, 17.793], [2.94, 4.109, 14.844], [6.65, 4.662, 15.156], [4.496, 5.12, 14.842], [4.659, 9.617, 12.282], [9.701, 9.817, 15.284], [10.144, 8.571, 14.548], [0.536, 7.011, 15.07], [3.736, 3.533, 18.88], [4.323, 7.659, 16.996], [10.18, 3.348, 15.3], [6.056, 7.341, 12.609], [1.037, 5.77, 13.977], [4.92, 6.17, 17.805], [8.073, 1.571, 14.638], [9.332, 6.597, 19.31], [8.866, 2.19, 15.776], [4.31, 4.932, 16.671], [3.486, 7.828, 15.722]]}, "run_times": ["melt and quench of 2 cells with the learned potential PET-MAD, 64 runs (168 atoms): 2,604 to 7,128 s each on 4 vCPUs (AMD EPYC, Intel Xeon).", "r²SCAN relaxation, 127 runs (168 atoms): 114 to 1,436 s each on 16 vCPUs (AMD EPYC, Intel Xeon).", "HSE06 single point, 4 runs (168 atoms): 409 to 771 s each on 16 vCPUs (AMD EPYC, Intel Xeon)."]}